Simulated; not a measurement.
{"formula": "Ca6GaN5", "space_group": "P6_3/mcm", "property": "point defect", "of": {"defect": "N on Ga's site"}, "method": {"name": "r²SCAN supercell at one k-point, searched from several starting structures in PBEsol, relaxed in VASP, given its energies by single points in our DFT code, corrected for its size, and set against HSE06's band edges", "program": "VASP 6.6.1 for the supercells' structures, with our DFT code for their energies, our DFT code for the band edges and the permittivity, and pydefect 0.10.1 for the correction", "known_error": "This sort of defect wasn't checked systematically, but donors' levels deeper than 0.1 eV were 0.4 eV from measured ones on average, and anion vacancies' 0.6 eV; formation energies were 0.5 eV off for Schottky and Frenkel pairs, nearly all in halides, and a like calculation of neutral oxygen vacancies was 0.8 eV off. All those tests but the oxygen vacancies' had VASP's energies for the supercells, and not our DFT code's. The cells weren't relaxed again in our DFT code, which would usually change the energies only slightly."}, "notes": ["Charges from +2 to 0 were calculated, in a supercell of 72 atoms whose images lie 10.9 Å apart. There, at one mean-value k-point, away from Γ, VASP relaxed eleven defect structures with PBEsol, and then, with r²SCAN, the best at each charge that the defect held. A relaxation stops, often at its first step in the second functional, once it is predicted to gain under 4 meV more in the first or 8 meV in the second, and that gain is counted. One that runs out of steps may have up to 50 meV left. The size correction (after Kumagai and Oba) uses a static permittivity of 13.4 to 14.7 by axis.", "N₂ is taken as no richer than at 1000 K and 1 bar, and all else is at 0 K.", "Only the nearest neighbours are listed, so longer bonds may be left out."], "caution": "Some of these results are doubtful; see the notes after them.", "structure": {"cell": {"a": 6.287, "c": 12.131}, "sites": [["Ca", "12k", 0.4099, 0, 0.1228], ["Ga", "2a", 0, 0, 0.25], ["N", "4d", "1/3", "2/3", 0], ["N", "6g", 0.7036, 0, 0.25]], "relaxed_in": "r²SCAN", "starting_structure": "a calculated one from the Materials Project"}, "values": {"host_band_gap_eV": 1.63, "stable_charges": [2, 1, 0], "further_charges_may_be_stable": true, "transition_levels": [{"charges": "+2/+1", "above_valence_band_eV": 1.53, "below_conduction_band_eV": 0.1, "kind": "shallow donor"}, {"charges": "+1/0", "above_valence_band_eV": 1.6, "below_conduction_band_eV": 0.03, "kind": "shallow donor"}], "formation_energy_with_fermi_level_at_valence_band_top_eV": {"+2": 0.32, "+1": 1.85, "0": 3.46}, "formation_energy_with_fermi_level_in_mid_gap_eV": 1.95, "growth_for_these_energies": {"favours_the_defect": "most", "chemical_potentials_from_elements_at_0_K_eV": {"N": -1.03, "Ga": -1.15}, "in_equilibrium_with": ["N₂ gas at 1000 K and 1 bar", "solid Ca₃N₂ from the Materials Project"]}, "opposite_growth": {"chemical_potentials_from_elements_at_0_K_eV": {"N": -1.5, "Ga": -0.63}, "in_equilibrium_with": ["solid Ca₂N from the Materials Project", "solid Ca₅Ga₂N₄ from the Materials Project"], "adds_to_formation_energy_eV": 0.98}}, "ground_state": {"method": "r²SCAN", "program": "our DFT code", "energy_above_hull_meV_per_atom": 0, "magnetic_order": "none"}, "notes_on_the_results": {"notes": ["Aligned by the mean electrostatic potential, HSE06's valence-band top lies 0.47 eV below r²SCAN's, and its conduction-band bottom 0.10 eV above r²SCAN's, whose gap is 1.06 eV with the supercell's settings. Unless it is said below, a deep level stays put while those edges move, so its depth changes by that edge's shift.", "The formation energies and levels are from single points in our DFT code with r²SCAN, at the same k-point, on the structures that VASP relaxed: the perfect cell's and the defect's at charges of +2, +1 and 0. The elements' energies are our DFT code's too, as the chemical potentials are. The structures, the spins, the orbitals that decide which states count and the band masses are VASP's. So are r²SCAN's own gap and band edges above.", "The level (+2/+1) is shallow: no deeper state of its electron was found by a search that began in PBEsol, and a hydrogen-like model with a calculated band mass of 0.39 free-electron masses binds it by roughly 0.1 eV. The level (+1/0) is shallow: no deeper state of its electron was found by a search that began in PBEsol, and a hydrogen-like model with a calculated band mass of 0.39 free-electron masses binds it by roughly 0.026 eV.", "At a charge of +2, it has 3 N at 1.36 Å, where Ga had 3 N at 1.86 Å.", "At a charge of 0 it or the atoms near it can rearrange, but the best such structure that was found misses being stable by 0.10 eV where it comes nearest: it has 2 N at 1.35 Å, where Ga had 3 N at 1.86 Å (of which 1 N is now 2.68 Å away), and lies 0.7 Å off the site.", "No run was made at a negative charge, since the search stops where PBEsol shows no level of the defect's own for more electrons, so such a state isn't ruled out.", "The remaining notes are on the crystal's structure and ground state.", "At its size, the gap in r²SCAN is typically 20 to 40% too narrow, by our tests, and can be under half the real one."]}, "run_times": {"this_property": ["Our DFT code, r²SCAN single point (24 atoms, 32 k-points): 11 s on 4 vCPUs (AMD EPYC).", "Our DFT code, HSE06 single point with band energies (24 atoms, 75 k-points, bands at 1 k-point): 2.5 min on 16 vCPUs (AMD EPYC).", "Our DFT code, r²SCAN single point with band energies (24 atoms, 75 k-points, bands at 4 k-points): 15 s on 4 vCPUs (AMD EPYC).", "Our DFT code, r²SCAN DFPT Γ-point phonons, permittivity and Born charges with their ground state (24 atoms, 75 k-points, further k-points of its own for the field's response): 82 s on 16 vCPUs (AMD EPYC).", "pydefect, finite-size charge corrections, 8 runs: 2 to 3 s each on 4 vCPUs (AMD EPYC), summing to 19 s.", "Our DFT code, r²SCAN single point, 4 runs (72 atoms, 1 k-point): from 30 s to 1.7 min (spin-polarised, charged cell) on 4 vCPUs (Intel Xeon), summing to 4.6 min.", "Its runs, timed or not, include those on the perfect crystal, and any on an element, but not those behind its hull of competing phases."]}}